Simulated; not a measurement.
{"fragment": "OH", "formula": "HO", "covered_by": "Br*, 7 in the cell, or 6.3 a nm²", "face": "Mo(321)", "about": "Part of a network of reactions for the thermal atomic layer deposition of Mo on itself. The slab was cut from the crystal at rev-vdW-DF2's lattice (a = 3.149 Å), and is 8.2 Å thick, with its lowest 45% of atoms held. It has narrow (110) terraces, between close-packed steps. In rev-vdW-DF2's tests of this slab with Cl, CO and an adatom, a finer k-mesh than the energies' moved an energy of adsorption by up to 0.02 eV (0.9%), a wider cell (where the site was the same) by 0.010 eV (0.5%), and more held layers by 0.007 eV (0.4%), where the percentages are of those energies' mean size.", "method": "Plane-wave PAW DFT in our DFT code. rev-vdW-DF2 made the structures and vibrations, from starts that learned potentials proposed, and r²SCAN+rVV10, optB88-vdW and RPBE are single points on those structures. optB88-vdW is close kin to rev-vdW-DF2, so their agreement shows little. RPBE has no dispersion, so it binds large fragments too weakly, to the slab and to each other. A star marks what is adsorbed. Energies are electronic, with no zero-point energy unless they say so. PET-MAD ran with D3 dispersion. The slab is Mo66, with its lowest 30 atoms held, in a cell of 1.11 nm² by 25 Å, with a dipole correction. Its k-mesh is 2×2 shifted for structures and 3×3 for energies, which are extrapolated from a Gaussian smearing of 0.2 eV. Each energy had a search for lower electronic states. rev-vdW-DF2's also tested for a magnet, and the other methods have spin only where it found one. In a bond or a structure the slab's atoms are marked (s) and the layer's (l), and z is from the slab's highest atom under the layer alone. Atoms count as bonded within 1.22 times the sum of their covalent radii plus 0.1 Å, and hollows of different stacking aren't told apart. Wavenumbers are with the slab held still, so by the reduced mass the stretch of a bond to one of its atoms is too low, by up to about half where that atom is much the lighter. The layer is held still too, so the stretch of a heavy atom's bond to one of its light atoms can be several times too low. The layer's copies are spectators, and whatever the equation names is added to them. Every structure has that same count, which stay whole on the slab but are arranged anew, and its energy is taken against the layer alone, as its own search arranged it, which needn't be the lowest way. What is added can squeeze the spectators into the rest of a small cell, which can cost more than on a wide face at this coverage. Only a metal atom that is added, bare or in a complex, may bond to spectators, and not if one of its ligands is their like. Any other bond to one counts as another species, and so as another step. Whether such a layer would form, or last at a process's temperature, isn't tested here.", "the_layer_alone_in_rev-vdW-DF2": {"copies_by_their_bonds": {"Br to 3 Mo": 4, "Br to 2 Mo": 3}}, "known_errors": ["Against 9 binding energies of H, O and small molecules on Ru, Rh and Ir, derived from measurements, the mean absolute error was 0.33 eV (29% of the mean size) in rev-vdW-DF2, 0.49 (43%) in r²SCAN+rVV10, 0.33 (29%) in optB88-vdW and 0.29 (25%) in RPBE. In rev-vdW-DF2, all of them were too strong. RPBE's error is mostly that of NH₃ and two alkanes, which it binds too weakly or not at all. In rev-vdW-DF2, 7 differences between them of over 0.2 eV (0.61 on average) were 25% off, and 100% had the right sign. So rev-vdW-DF2 missed our pass mark (0.2 eV and 25%, with differences under 50% off and 85% right in sign). Trends between faces are barely tested. No measured case had a halogen, a precursor or a large ligand, or was on Mo or a compound.", "That check is of clean faces. Among spectators only two values were checked, water's binding among O on Ru and CO's barrier to burning among O on Rh (with 0.44 of a layer, against the measured 0.5), and the mean absolute error was 0.18 eV (20% of the mean size) in rev-vdW-DF2, 0.33 (37%) in r²SCAN+rVV10, 0.18 (21%) in optB88-vdW and 0.27 (30%) in RPBE. These are too few for a pass.", "A lower arrangement may exist. A fragment that is no step's reactant has seldom had such a start.", "Of 161 random states and tops on covered faces, a search twice as long from another seed found one lower by over 0.1 eV for 29 (18%), by 1.12 eV at most, and only a higher one for 25. It found one for 1 of the 2 that had none.", "In 14 random cases with no spin in the narrower cells, VASP's r²SCAN+rVV10 gave the saddles' heights over their two ends within 0.008 eV of this program's on average (1.0% of their mean size), and 0.04 eV at worst."], "search": "The learned potential PET-MAD relaxed 68 starts, and then 32 changes to the lowest. Some were set aside, as it bonded to a spectator (6 starts). Another learned potential relaxed the lowest again. DFT relaxed 4 of the proposed structures.", "reaction": "H2O(g) → OH* + 0.5 H2(g)", "its_energy_eV": {"covered": {"rev-vdW-DF2": -1.33, "r²SCAN+rVV10": -1.5, "optB88-vdW": -1.37, "RPBE": -0.82, "range": "0.68 eV, 54% of their mean size (0.17 eV without RPBE)", "signs": "agree"}, "clean": {"rev-vdW-DF2": -1.81, "r²SCAN+rVV10": -1.99, "optB88-vdW": -1.86, "RPBE": -1.45}}, "rise_from_the_clean_face_eV": {"rev-vdW-DF2": 0.48, "r²SCAN+rVV10": 0.49, "optB88-vdW": 0.49, "RPBE": 0.63, "range": "0.15 eV, 29% of their mean size (0.01 eV without RPBE)", "signs": "agree"}, "in_rev-vdW-DF2": {"bonded": "O to 2 Mo", "bonded_on_the_clean_face": "O to 2 Mo", "bonds_to_the_slab_Å": {"O1–Mo(s)": [2.05, 2.07]}, "own_bonds_Å": {"O1–H2": 0.97}, "bader_charge_e": -0.57, "bader_charges_e": {"O1": -1.14, "H2": 0.57}, "work_function_eV": {"the_layer_alone": 4.72, "with_it": 4.61}, "wavenumbers_cm-1": "123 399 418 525 735 3625", "to_the_nearest_spectators_Å": ["O1–Br(l) 3.04", "O1–Br(l) 3.08", "O1–Br(l) 4.11"], "structure_Å": "O1 0.00 0.00 1.58; H2 0.42 0.48 2.32; Mo(s) -0.97 0.99 0.05; Mo(s) 1.00 -0.94 0.06; Br(l) -1.60 2.54 2.10; Br(l) 2.46 -1.77 2.15; Br(l) -3.86 -1.29 1.02"}, "run_times": ["a search for a fragment's layers with the learned potential PET-MAD (80 atoms): 1,200 s on 16 vCPUs (AMD EPYC).", "anneals by molecular dynamics, and relaxations with a learned potential, and not DFT (73 atoms): 96 s on one shared H100.", "relaxations with a learned potential, and not DFT, 2 runs (73 to 75 atoms): 1 s each on one shared H100.", "rev-vdW-DF2 relaxation of a slab in our DFT code, 8 runs (73 to 75 atoms): 66 to 182 s each on 16 vCPUs (AMD EPYC, Intel Xeon).", "rev-vdW-DF2 single point on a slab in our DFT code, with a search for lower electronic states, 3 runs (73 to 75 atoms): 28 to 418 s each on 16 vCPUs (AMD EPYC).", "a search for a fragment's poses with the learned potential PET-MAD (68 atoms): 116 s on 16 vCPUs (AMD EPYC).", "a search for a fragment's poses among spectators with the learned potential PET-MAD (75 atoms): 171 s on 16 vCPUs (AMD EPYC).", "r²SCAN+rVV10 single point on a slab in our DFT code, with a search for lower electronic states, 2 runs (73 to 75 atoms): 178 to 302 s each on 16 vCPUs (AMD EPYC, Intel Xeon).", "optB88-vdW single point on a slab in our DFT code, with a search for lower electronic states, 2 runs (73 to 75 atoms): 58 to 61 s each on 16 vCPUs (AMD EPYC).", "RPBE single point on a slab in our DFT code, with a search for lower electronic states, 2 runs (73 to 75 atoms): 48 to 52 s each on 16 vCPUs (AMD EPYC, Intel Xeon).", "rev-vdW-DF2 force constants of an adsorbate by finite differences in our DFT code (75 atoms): 291 s on 16 vCPUs (AMD EPYC)."]}